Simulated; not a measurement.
{"formula": "Y5Mg4Al", "space_group": "P4/mmm", "property": "electron–phonon coupling and superconductivity", "method": {"name": "An attempt at harmonic phonons and their coupling to the electrons by linear response in r²SCAN, without spin–orbit coupling, and then at the isotropic Eliashberg equations, with an assumed μ* of 0.13, the conventional value (arXiv:cond-mat/9604124), which we take at the phonons' root mean square energy", "program": "dft", "known_error": "In our tests on 39 superconductors it gave 0.3 to 5.5 times the measured transition temperature, and typically 1.3 times, on 20 its λ was typically 1.5 times the value inferred from experiment, and a few metals that hardly superconduct, or don't, got transitions of up to 12 K."}, "notes": ["The DFT code relaxed the crystal again in r²SCAN, where its volume is the same. Linear response gave its harmonic phonons and their coupling to the electrons, on a mesh that stands for a supercell 11 Å wide. The electrons' smearing of 0.4 eV, with which the phonons were calculated, can hide a weak charge-density wave. For the sums over the Fermi surface, the phonons and their coupling were interpolated onto a much denser mesh."], "caution": "Some of these results are doubtful; see the notes after them.", "values": {"electron_phonon_coupling_lambda": null, "superconducting_temperature_K": null}, "structure": {"cell": {"a": 3.74, "c": 19.149}, "sites": [["Y", "1a", 0, 0, 0], ["Y", "2g", 0, 0, 0.2054], ["Y", "2g", 0, 0, 0.4089], ["Mg", "2h", 0.5, 0.5, 0.1029], ["Mg", "2h", 0.5, 0.5, 0.3065], ["Al", "1d", 0.5, 0.5, 0.5]], "relaxed_in": "r²SCAN", "starting_structure": "a calculated one from the Alexandria database"}, "ground_state": {"method": "r²SCAN", "program": "dft", "energy_above_hull_meV_per_atom": 9, "magnetic_order": "ferromagnetic", "kind_of_order_is_decided_in_this_method": false}, "notes_on_the_results": {"notes": ["No value is given. The ground state has moments, which a run in PBEsol didn't keep, and this calculation is of the crystal without them.", "The run's numbers follow all the same. They may be far off.", "Coupling: λ = 0.33, with 0.90 states per eV per atom at r²SCAN's Fermi level. The phonons that couple have a logarithmic mean of 14.1 meV and a root mean square of 18.0 meV, so λ⟨ω²⟩ = 106 meV². That product goes inversely as the mass of the atoms that move, so it weighs light atoms most, and compares the strength of scattering only between crystals of like masses. The highest phonon is 30.7 meV.", "Phonons under 13.0 meV give half of λ. By wavevector, the 43% of the zone that couples most strongly gives half. The three lowest of the 30 branches give 20%. By the atoms that move, Y gives 0.20, Mg gives 0.11 and Al gives 0.02.", "Transition: the isotropic Eliashberg equations give none down to 0.1 K with an assumed repulsion of μ* = 0.13, and 0.15 K with 0.10.", "The coupling makes the electrons 1 + λ = 1.33 times as heavy, and with that their heat capacity over the temperature is γ = 28.31 mJ/(mol K²) per formula unit. The bands alone give a plasma energy of E = 2.9 eV and a Fermi speed of v = 0.30 × 10⁶ m/s, in the mean over directions. With no isotropic transition, no gap, penetration depth or coherence length is given.", "With an eighth of the points on the mesh for the Fermi surface, λ comes out within 1%. The density of states on the mesh for the Fermi surface is 7% below the converged one, so λ is probably about as much too low. The figure that is given for the states at the Fermi level is the converged one, and not the mesh's. There were 2 runs, in which the phonons' mesh, the k-points and the Fermi surface's mesh stood for supercells of the following widths. At 11, 34 and 90 Å, the Fermi surface wasn't well resolved, and λ was 0.33. The run at 11, 34 and 135 Å gave this result. The phonons' own mesh wasn't refined. The phonons were calculated directly at none of the wavevectors that would double the primitive cell, so an instability there could be missed.", "The remaining notes are on the crystal's structure and ground state.", "The magnetic order is undecided, since the lowest states are too close to rank with confidence. DFT often gives a metal weak moments that the real one lacks, so this one's may not be real."]}, "run_times": {"this_property": ["r²SCAN single point, 2 runs (10 atoms): 5 s (36 k-points) and 18 s (507 k-points) on 4 vCPUs (Intel Xeon).", "r²SCAN relaxation (10 atoms, 144 k-points, 5 steps): 9 s on 16 vCPUs (Intel Xeon).", "r²SCAN DFPT electron–phonon coupling with its ground state, Boltzmann resistivity and Eliashberg equations, 2 runs (10 atoms, 243 k-points, 9-point q-mesh): 28 min (4,608-point fine k- and q-mesh) and 38 min (15,552-point fine k- and q-mesh) on 60 vCPUs (Intel Xeon).", "Together these used 67 vCPU-hours."]}}